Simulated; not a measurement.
{"formula": "LaBiOSe2", "space_group": "P4/nmm", "property": "one free layer's structure and bands, and the energy to peel it off the crystal", "method": {"name": "r²SCAN+rVV10, with HSE06 for the gap that is marked so", "program": "dft", "known_error": "In our tests its exfoliation energies lay within the wide scatter of measurements for three crystals and 35% under the one measurement for a fourth, the gaps of 11 monolayers were on average a fifth narrower than tunnelling spectra give on a substrate (which itself narrows them), and the ionisation energies of three dichalcogenides were within 0.15 eV of the usual values on a substrate, so that with the narrow gaps their affinities came out 0.4 to 0.6 eV too large, while wide-gap BN's ionisation energy was 1.5 eV too small. Those tests were all without HSE06."}, "notes": ["The layer's other figures leave out spin–orbit coupling.", "The layer was relaxed with about 14 Å of vacuum between its images, keeping its symmetry, and wasn't tested for distortions or unstable vibrations. Its cell is converged to about 0.3% by its stress, with any steps made between relaxations in fixed cells.", "The space group and the ground state are the bulk crystal's, as are the sizes of the errors in the later notes, though their warnings about the method hold for the layer too.", "The remaining notes are on the crystal's structure and ground state.", "The ground state's two gaps alone don't show whether spin–orbit coupling has inverted the bands.", "Without spin–orbit coupling, the gap in r²SCAN+rVV10 of a compound of Pb, Bi or Po can be far wider than the real one, as it is in PbTe and Bi₂Te₃.", "With spin–orbit coupling a gap in r²SCAN+rVV10 is usually too narrow, unless the bands are inverted, so it needn't be nearer the real one than the gap without."], "caution": "Some of these results are doubtful; see the notes after them.", "values": {"exfoliation_energy_meV_per_Å2": 34.5, "exfoliation_energy_meV_per_atom": 59, "layer_band_gap_eV": 0.96, "layer_gap_is_direct": true, "layer_valence_top_at": "X", "layer_conduction_bottom_at": "X", "layer_band_gap_hse06_eV": 1.09, "layer_band_gap_with_spin_orbit_eV": 0.29, "layer_ionisation_energy_eV": 5.33, "layer_electron_affinity_eV": 4.37, "layer_magnetic_order": "none", "layer_thickness_between_outermost_nuclei_Å": 11.71, "layer_strain_when_freed_percent": -0.4, "layer_spacing_in_the_crystal_Å": 14.64, "shortest_contact_between_layers_Å": 3.44}, "structure": {"free_layer": {"layer_group_in_its_standard_setting": "p4/nmm", "cell": {"a": 4.107, "b": 4.107, "gamma": 90.0}, "columns": ["element", "x", "y", "height_Å"], "atoms": [["La", 0.5, 0.5, -1.222], ["La", 0.0, 0.0, 1.222], ["Bi", 0.0, 0.0, -5.365], ["Bi", 0.5, 0.5, 5.365], ["O", 0.0, 0.5, 0.0], ["O", 0.5, 0.0, 0.0], ["Se", 0.5, 0.5, -5.854], ["Se", 0.0, 0.0, -2.753], ["Se", 0.5, 0.5, 2.753], ["Se", 0.0, 0.0, 5.854]], "relaxed_in": "r²SCAN+rVV10"}, "bulk_crystal": {"origin_choice": 2, "cell": {"a": 4.122, "c": 14.644}, "sites": [["La", "2c", 0.25, 0.25, 0.0829], ["Bi", "2c", 0.25, 0.25, 0.6328], ["O", "2a", 0.75, 0.25, 0], ["Se", "2c", 0.25, 0.25, 0.3978], ["Se", "2c", 0.25, 0.25, 0.8121]], "relaxed_in": "r²SCAN+rVV10", "starting_structure": "a calculated one from the Materials Project"}}, "ground_state": {"method": "r²SCAN+rVV10", "program": "dft", "energy_above_hull_meV_per_atom": 0, "magnetic_order": "none"}, "notes_on_the_results": {"notes": ["Where the edges lie is less sure than the gap, since other valleys may come close.", "In HSE06, by the DFT code, at the same positions and without spin–orbit coupling, the layer's gap is 1.09 eV, direct or nearly so. The crystal's gap in HSE06 is 1.02 eV.", "In the DFT code's r²SCAN+rVV10, the layer's gap is 0.29 eV with spin–orbit coupling and 0.96 eV without. The gaps alone don't show whether it has inverted the bands.", "The shortest contact between the crystal's layers is Bi–Se, which may be partly a chemical bond, unlike those in the van der Waals crystals of our tests."]}, "run_times": {"this_property": ["r²SCAN+rVV10 single point, 8 runs (10 atoms): from 11 s (192 k-points) to 57 s (64 k-points, cell with vacuum) on 4 vCPUs, summing to 3.8 min.", "r²SCAN+rVV10 single point (10 atoms, 192 k-points): 12 s on 16 vCPUs (AMD EPYC).", "r²SCAN+rVV10 relaxation in a fixed cell, 3 runs (10 atoms, 64 k-points, cell with vacuum): from 18 s (4 steps) to 31 s (3 steps) on 16 vCPUs, summing to 69 s.", "r²SCAN+rVV10 single point with band energies, 4 runs (10 atoms, 64 k-points, cell with vacuum): from 8 s (bands at 28 k-points) to 20 s (bands at 57 k-points) on 16 vCPUs, summing to 54 s.", "r²SCAN+rVV10 single point with band energies, 8 runs (10 atoms, 64 k-points, cell with vacuum): from 14 s (bands at 14 k-points) to 35 s (bands at 21 k-points) on 4 vCPUs, summing to 3.1 min.", "HSE06 single point with band energies, 2 runs (10 atoms): 2.3 min (98 k-points, bands at 2 k-points) and 10 min (50 k-points, bands at 3 k-points) on 16 vCPUs.", "r²SCAN+rVV10+SOC single point with band energies, 2 runs (10 atoms, 36 k-points, cell with vacuum): 83 s (bands at 10 k-points) and 1.7 min (with a search for the band edges) on 16 vCPUs.", "Together these used 5.2 vCPU-hours."]}}